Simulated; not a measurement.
{"property": "core-level binding energies and their shifts (XPS)", "surface": "bare Ni(111)", "species": "What this step leaves on the surface.", "step": "Dissociative adsorption, on bare Ni(111): NH₃ dissociates at a bond to H", "equation": "NH₃ → NH₂* + H*", "notation": "A star marks what is bound to the surface.", "molecules": ["NH₃, ammonia"], "structure_from": "r²SCAN+rVV10 in our DFT code relaxed it, after a search with a learned potential. In that functional the step's energy is -1.06 eV, where a negative one is downhill. That doesn't show that the step occurs, and the product may have lower forms.", "series": ["Core levels after a step on several surfaces: NH₃ dissociates at a bond to H, changing the surface", "Core levels after a step on bare Ni(111): HY dissociates at a bond to H, changing the molecule HY"], "slab": "The slab was cut from the bulk crystal, with 4 atomic layers. The lowest 2 are held at the bulk's places. Here its cell has 64 Ni, N and 3 H in all, on 0.83 nm², which makes 1.20 of the added species per nm².", "definition": "A binding energy is the energy that takes one electron out of that atom's core shell, with the other electrons relaxed and the nuclei held, as in the main line of an X-ray photoelectron spectrum (XPS). It counts from the Fermi level. For a shift from a gas, the clean face's work function is added. A shift is this line less the other, so that a positive one is a higher binding energy. Its initial-state part is the change in the depth of the shell's Kohn–Sham level without a hole, and its final-state part is the rest, which is negative where the hole is better screened. Satellites, multiplets and vibrations are left out.", "method": "Plane-wave PAW DFT in VASP 6.6.1, in r²SCAN, RPBE and PBEsol, all on that one structure, with a cutoff of 450 eV, real-space projectors, Gaussian smearing of 0.15 eV, a shifted 3×3 mesh, and the Coulomb kernel cut off across the vacuum. The PAW files are Ni, N_GW and H. Each energy is the difference of two self-consistent total energies, with and without the hole (ΔSCF). The hole is spherical and has no spin, and the rest of the core is frozen. The runs are spin-polarised, with a free moment. The electron goes to the Fermi level. Our own classical correction, for a charge and its mirror image with the calculated dipole, takes out the repulsion of the hole's periodic images. Charges are Bader's, from critic2, and count the hole's own. They're only a rough guide to a shift, since a hole makes its atom's basin swell, and the border between two atoms of one element moves easily. So a species' gain of Bader electrons overstates what the hole draws from the slab, most of all where its atom is bonded to the surface. A bond here is a distance within about 0.4 Å of the sum of two covalent radii.", "scale": "The calculation gives only differences, so each functional is made to match one measured line of each element, which no shift depends on: N 1s at 405.52 eV in NH3 gas (as given by Jana and Herbert, 2023); Ni 2p3/2 at 852.8 eV from the Fermi level in NiAl (as given by Hsu et al., 1988).", "known_errors": "Our lab check was on faces of metals, clean and with atoms or small molecules. r²SCAN missed 19 measured shifts of the substrate's own top atoms by 0.07 eV on average, or 20% of their mean size (RPBE by 0.06 eV and PBEsol by 0.06 eV), and by 0.1 at most, and had the right sign in 15 of the 15 of 0.2 eV or more. It missed 34 binding energies by 0.20 eV on average, or 0.05% (RPBE by 0.26 eV and PBEsol by 0.27 eV), and by 0.7 at most. In a change of those from one species or surface to another it missed by 0.29 eV, or 23% of the changes' mean size. That met our own marks. The scale of Ni is set in a metallic crystal, and carries over to other materials less well. On such scales r²SCAN's binding energies of gases were off from measurements by -0.1 to +0.1 eV for Sn, -1.2 to -0.3 eV for Ti, -1.1 to -0.3 eV for Cr, +0.3 to +0.4 eV for Fe and +0.2 to +0.9 eV for Co (at most 0.3%), and no other element was tested. A distance between such a line and another element's has that error too, and shifts between like compounds should be surer. On the molecules by which we chose the PAW files, r²SCAN's shifts differed on average from those of all-electron PySCF, whose whole core relaxes, by 0.04 eV for N (1%; 8 molecules; 0.02 eV in the final-state part alone) and 0.08 eV for Ni (8%; 3 molecules; 0.23 eV in the final-state part alone). In tests on Al, Cu or Ru, a line moved by 0.02 eV on average and 0.07 at most with the holes twice as far apart, at the same coverage (6 holes, in PBEsol); by 0.01 eV on average and 0.02 at most with a finer k-mesh (6 holes, in PBEsol); by 0.04 eV on average and 0.14 at most with a cutoff of 600 eV and exact projectors (6 holes, in r²SCAN). At the top of a tall species the holes' distance moved one by 0.11 eV. No thicker slab of a metal was tested. No shift of a surface species from a free molecule was checked against measurements, and such a one also has the error of the face's vacuum level. The lines are for this coverage, and include the field of the species in the other cells. In three PBEsol tests outside metals, a quarter of the coverage moved a line by 0.14 to 0.37 eV, or 14 to 27% of the species' change to the vacuum level. A line also depends on its structure: bonds 0.02 Å shorter moved one molecule's Hf 4f by 0.22 eV.", "substrate": {"about": "Its own lines are of a hole in a supercell of 27 atoms of the bulk crystal, at the slab's calculated lattice. The scales' crystals have lattices of their own, so even a pure metal's line can differ a little from the one that sets its scale.", "binding_energy_eV": {"Ni 2p3/2": {"r²SCAN": 852.14, "RPBE": 852.08, "PBEsol": 852.1}}, "clean_face's_work_function_eV": {"r²SCAN": 4.94, "RPBE": 4.91, "PBEsol": 5.32}, "work_function_with_the_species_in_r²SCAN_eV": 4.47}, "lines": [{"line": "N 1s", "atom": "N1", "which_is": "N in NH2, bonded to 2 H, and to 2 Ni of the surface", "atoms_like_it_with_itself": 1, "bond_lengths_ang": {"H": [1.02, 1.02], "surface Ni": [1.9, 1.94]}, "height_over_the_clean_face's_outermost_heavy_atom_ang": 1.6, "binding_energy_eV": {"r²SCAN": 397.73, "RPBE": 397.79, "PBEsol": 397.87}, "shifts": [{"from": "free NH3's N bonded to 3 H", "eV": {"r²SCAN": -2.86, "RPBE": -2.82, "PBEsol": -2.33}, "initial-state_part_in_r²SCAN_eV": 1.71, "final-state_part_in_r²SCAN_eV": -4.57}], "in_r²SCAN": {"bader_charge_without_and_with_the_hole_e": [-1.18, -1.24], "species'_gain_of_bader_electrons_with_the_hole": 0.59, "correction_for_the_hole's_images_already_included_eV": -0.02}}, {"line": "Ni 2p3/2", "atom": "Ni2", "which_is": "surface Ni bonded to H and 9 Ni, and to N of the species", "atoms_like_it_with_itself": 1, "bond_lengths_ang": {"H": [1.72], "Ni": "2.45 to 2.59", "species N": [1.94]}, "height_over_the_clean_face's_outermost_heavy_atom_ang": 0.2, "doubt": "The atom has a moment, so its measured line is split by the hole's spin, and this is only about the mean of those parts.", "binding_energy_eV": {"r²SCAN": 852.28, "RPBE": 852.22, "PBEsol": 852.24}, "shifts": [{"from": "the substrate's own line", "eV": {"r²SCAN": 0.14, "RPBE": 0.14, "PBEsol": 0.14}, "initial-state_part_in_r²SCAN_eV": -0.13, "final-state_part_in_r²SCAN_eV": 0.27}], "in_r²SCAN": {"bader_charge_without_and_with_the_hole_e": [0.26, 0.36], "moment_without_and_with_the_hole_muB": [0.64, -0.01], "correction_for_the_hole's_images_already_included_eV": 0.0}}, {"line": "Ni 2p3/2", "atom": "Ni3", "which_is": "surface Ni bonded to H and 9 Ni", "atoms_like_it_with_itself": 2, "bond_lengths_ang": {"H": [1.69], "Ni": "2.42 to 2.50"}, "height_over_the_clean_face's_outermost_heavy_atom_ang": 0.0, "doubt": "The atom has a moment, so its measured line is split by the hole's spin, and this is only about the mean of those parts.", "binding_energy_eV": {"r²SCAN": 851.91, "RPBE": 851.87, "PBEsol": 851.88}, "shifts": [{"from": "the substrate's own line", "eV": {"r²SCAN": -0.23, "RPBE": -0.21, "PBEsol": -0.22}, "initial-state_part_in_r²SCAN_eV": -0.42, "final-state_part_in_r²SCAN_eV": 0.19}], "in_r²SCAN": {"bader_charge_without_and_with_the_hole_e": [0.03, 0.19], "moment_without_and_with_the_hole_muB": [0.6, -0.04], "range_of_the_like_atoms'_initial-state_shifts_from_this_one_eV": [0.0, 0.05], "correction_for_the_hole's_images_already_included_eV": 0.0}}, {"line": "Ni 2p3/2", "atom": "Ni4", "which_is": "surface Ni bonded to 9 Ni, and to N of the species", "atoms_like_it_with_itself": 1, "bond_lengths_ang": {"Ni": "2.44 to 2.52", "species N": [1.9]}, "height_over_the_clean_face's_outermost_heavy_atom_ang": 0.1, "doubt": "The atom has a moment, so its measured line is split by the hole's spin, and this is only about the mean of those parts.", "binding_energy_eV": {"r²SCAN": 852.33, "RPBE": 852.25, "PBEsol": 852.27}, "shifts": [{"from": "the substrate's own line", "eV": {"r²SCAN": 0.18, "RPBE": 0.17, "PBEsol": 0.17}, "initial-state_part_in_r²SCAN_eV": -0.1, "final-state_part_in_r²SCAN_eV": 0.28}], "in_r²SCAN": {"bader_charge_without_and_with_the_hole_e": [0.17, 0.28], "moment_without_and_with_the_hole_muB": [0.66, -0.01], "correction_for_the_hole's_images_already_included_eV": 0.0}}], "agreement_of_the_functionals": {"shifts_whose_sign_they_agree_on": 4, "shifts_whose_sign_they_disagree_on": 0, "their_mean_span": "0.14 eV, or 17% of the shifts' mean size"}, "clean_face's_top_atoms'_binding_energies_in_r²SCAN_eV": ["Ni bonded to 9 Ni, 0.0 Å deep: 851.83", "Ni bonded to 12 Ni, 2.0 Å deep: 852.06"], "structure": {"about": "In Å, with z along the outward normal. The atoms with lines are numbered, and the rest of the species and the slab's nearest atoms follow.", "cell_ang": [[9.801, 0.0, 0.0], [-4.901, 8.488, 0.0], [0.0, 0.0, 19.0]], "atoms": ["N1 0.00 0.00 0.00", "Ni2 -0.62 -1.16 -1.44", "Ni3 -3.12 -1.16 -1.61", "Ni4 0.59 0.97 -1.52", "H 0.73 -0.36 0.61", "H -0.72 0.39 0.60", "H -1.95 -1.92 -0.66", "Ni -5.54 -1.16 -1.63", "Ni -4.31 -0.45 -3.61", "Ni 1.80 3.08 -1.62", "Ni -3.09 -2.57 -3.61", "Ni -1.86 -0.46 -3.60", "Ni -4.33 -3.29 -1.63", "Ni -4.33 0.97 -1.63", "Ni 3.05 0.97 -1.63", "Ni -0.65 3.10 -1.63", "Ni -1.87 -3.30 -1.61", "Ni -1.92 1.00 -1.67", "Ni 1.79 1.67 -3.58", "Ni 0.60 -3.30 -1.63", "Ni 1.86 -1.19 -1.66", "Ni 0.56 -0.45 -3.58", "Ni -0.64 1.67 -3.61", "Ni -0.65 -2.55 -3.57", "Ni -5.54 -2.57 -3.61", "Ni -3.09 1.67 -3.61", "Ni 3.03 -0.45 -3.62", "Ni 0.58 3.79 -3.61", "Ni 1.80 -2.57 -3.62"]}, "run_times": ["the ground state of a slab in VASP, in PBEsol and then RPBE and then r²SCAN (68 atoms): 6,226 s on 16 vCPUs (Intel Xeon).", "a core hole of a slab in VASP, in PBEsol and then RPBE and then r²SCAN, 4 runs (68 atoms): 5,229 to 6,159 s each on 16 vCPUs (AMD EPYC, Intel Xeon)."]}